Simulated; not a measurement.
{"formula": "LaCuAl", "space_group": "Pnma", "property": "orbital make-up of the electronic states", "method": {"name": "r²SCAN, with Löwdin's projections of the states", "program": "our DFT code", "known_error": "In our tests on 61 crystals, our DFT code and VASP agreed within 0.05 eV on a centre and 1 point on a share nine times in ten, but another choice of orbitals often changes a share by 10 to 60% of itself, and typically moves a centre by 0.1 eV, or by 0.3 for an early metal's d and 0.7 for a metal's p."}, "notes": ["Our DFT code projects the states on free atoms' orbitals, made orthogonal by Löwdin's method, and our own script averages over energy, so counts and shares are approximate.", "A shell's centre is the mean energy of the middle 80% of its filled states, over all its element's atoms, and its marks are the means around their 10% and 90% points. Its count includes its share of the bonds, so a formally empty shell has one too.", "Energies are from the Fermi level, and states are counted down to −12 eV, or −17 for La 5d and Al 3p. A shell may have gaps between its marks, so its centre is a mean and needn't be a level. Weight in a distant band can pull a mark far out, and the centre too.", "Densities of states are of both spins, and are converged to about 5%, except beside narrow peaks and in dips. Those at the Fermi level are averaged over about 0.1 eV, so beside a steep edge they take in its tail.", "The rest of the states lies in shells that aren't named, such as most elements' outer s, or in no orbital, as between the atoms. Most metals' empty p shells aren't projected on, so their neighbours' counts and shares take in part of that weight.", "The d shell of La is wide enough to take in part of the neighbours' states, so its weight in the filled states and at the Fermi level can be too high.", "The f shell of La is empty in the free atom, so its count is mixed in from other states, and its weight in the filled states and at the Fermi level depends much on the projection."], "structure": {"cell": {"a": 7.809, "b": 4.684, "c": 6.882}, "sites": [["La", "4c", 0.0293, 0.25, 0.172], ["Cu", "4c", 0.3401, 0.25, 0.9153], ["Al", "4c", 0.1729, 0.25, 0.604]], "relaxed_in": "r²SCAN", "starting_structure": "a calculated one from the Alexandria database"}, "values": {"filled_shells": {"La 5d": {"electrons_per_atom": 2.5, "centre_eV": -2.1, "lower_mark_eV": -5.3, "upper_mark_eV": -0.3}, "La 4f": {"electrons_per_atom": 0.2, "centre_eV": -1.47, "lower_mark_eV": -3.8, "upper_mark_eV": -0.2}, "Cu 3d": {"electrons_per_atom": 9.7, "centre_eV": -3.29, "lower_mark_eV": -3.7, "upper_mark_eV": -2.7}, "Al 3p": {"electrons_per_atom": 2.2, "centre_eV": -2.03, "lower_mark_eV": -4.7, "upper_mark_eV": -0.3}}, "states_at_the_fermi_level_per_eV_per_atom": 0.62, "mean_states_per_eV_per_atom_in_ranges_from_the_fermi_level": {"−1.5 to 0 eV": 0.66, "−0.3 to 0 eV": 0.65, "0 to 0.3 eV": 0.55, "0 to 1.5 eV": 0.57}, "shares_at_the_fermi_level_percent": {"La 5d": 42, "Al 3p": 35, "Cu 3d": 7, "La 4f": 6, "the rest": 10}, "states_at_the_fermi_level_per_eV_per_atom_of_its_element": {"La 5d": 0.79, "La 4f": 0.11, "Cu 3d": 0.12, "Al 3p": 0.66}}, "ground_state": {"method": "r²SCAN", "program": "our DFT code", "energy_above_hull_meV_per_atom": 1, "magnetic_order": "none"}, "notes_on_the_results": {"notes": ["Within 1.5 eV of the Fermi level the density of states, per eV and atom and averaged over about 0.1 eV, is highest (0.98) at +1.45 eV. Within 1.5 eV of the Fermi level it is lowest (0.20) at +0.75 eV."]}, "run_times": {"this_property": ["Our DFT code, r²SCAN single point with density of states (12 atoms, 200 k-points, 1,260-point k-mesh for the density of states): 44 s on 16 vCPUs (Intel Xeon)."]}}